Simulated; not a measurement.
{"defect": "a vacancy of Ga", "place": "1.2 Å into the Al₀.₂₅Ga₀.₇₅N from interface 2, the N face, (000-1), of Al₀.₂₅Ga₀.₇₅N under SiO₂", "stack": "SiO₂ on the polar faces of Al₀.₂₅Ga₀.₇₅N", "series": ["the Ga vacancy in a stack of SiO₂ on the polar faces of Al₀.₂₅Ga₀.₇₅N, by its depth at interface 2, the N face, (000-1), of Al₀.₂₅Ga₀.₇₅N under SiO₂"], "model": "The clean cell has 266 atoms and is 11.5 × 11.5 Å in the plane. It repeats 12 Å of Al₀.₂₅Ga₀.₇₅N and 13 Å of amorphous SiO₂, with no vacuum. In the plane the Al₀.₂₅Ga₀.₇₅N has r²SCAN's lattice constant of GaN (a = 3.184 Å). About a quarter of each plane's cations are Al, at random, but its band edges are an ordered alloy's. The film is one small, fully bonded network of about 2.3 g/cm³, which stands in for the glass. Interface 1 has nine Ga–O and three Al–O bonds to the film. Interface 2 has seven N–Si and four N–Ga bonds to the film, with four Ga atoms in the film beside it. Both faces' bonding was chosen by counting electrons, to fill every bond and to offset the crystal's polarisation. The cell has one threefold Al atom and three threefold O atoms. The cell began with the bonds of a model of SiO₂ on the polar faces of GaN. That is one of 48 networks that were annealed by switching bonds under a model of springs, with six H atoms on chosen sorts of site. The learned potential PET-MAD relaxed the lowest, and r²SCAN chose among eight for a low energy, a clean gap, a small field in the channel and a usual density. The cell was aged until 47 anneals and pushes with PET-MAD proposed nothing that r²SCAN put 0.01 eV lower. r²SCAN then relaxed its atoms and its period. A real interface has many local structures, and this is only one.", "method": "Plane-wave PAW DFT in our DFT code, with waves that fade out about a cutoff of 510 eV and end at 561, the one k-point (¼, ¼, ¼) and 0.01 eV of Gaussian smearing. The meta-GGA r²SCAN and the screened hybrid HSE06 each relaxed all the atoms, at a fixed lattice. The learned potential PET-MAD, which knows no charge, relaxed 86 starts near this site and proposed 32 forms. Rough neutral single points, and then the relaxed states' orbitals, suggested which charges could be stable with the Fermi level between about -0.9 and 5.3 eV on HSE06's scale below. No charge past ±4 was tried, nor past ±2 in a cell that differs from the clean one only by an O atom or an added H. r²SCAN relaxed the likeliest forms, and some that were built by rule, with the charge +4, +3, +2, +1, 0, −1, −2 or −3. In each charge that it held, it also relaxed any new form among the lowest two that another learned potential found from those forms and 32 or more distortions. That search had two rounds, whose starts and forms are counted together, repeats included. The second had more and other distortions, and handed up to twice as many forms to r²SCAN. In the end, in the model of the images, one Gaussian and its dipole were replaced, unless that gave a lower energy, by three Gaussian charges of either sign, at the defect's centre and 4 Å above and below it, which add up to its own and are fitted to the far atoms' potential. The forms were then ranked again. HSE06 relaxed the lowest of them and further starts, with the charge +4, +3, +2, +1, 0, −1, −2 or −3. Each charge's lowest state was then solved again, in every functional, with a free spin and a search for lower electronic states. A charge counts only if it stays at the defect. Its periodic images are removed by this study's own solution of Komsa and Pasquarello's model, with a Gaussian charge and a fitted dipole between layers of calculated permittivity, lined up at the far atoms. As a check, HSE06 relaxed each state again in a cell of twice the area, without that search. A layer's band edges are calculated apart, in the same functional on a k-mesh, and lined up by the potential at its inner atoms. They are the bulk material's, and lack a thin layer's confinement, though a monolayer's are those of the lone sheet. A crystal's have r²SCAN's shift from spin–orbit coupling, which nothing else has, and a glass's lie in the tails of its bands. No energy has vibrations or temperature.", "known_errors": "Against 10 measured levels of dangling bonds at Si and SiC under SiO₂, HSE06 was 0.58 eV off on average (28% of the gap). That failed our check, as it did no better between like cases than predicting no change. On Si its +1/0 levels were on average 0.31 eV too low (28%), and its 0/−1 levels 0.13 eV too high (12%). On SiC those of a C adatom over a second-layer C, which may not be the measured centre, were 2.01 eV too high (62%). On the hollow site, which was tried afterwards, its +1/0 level was 0.43 eV too low (13%), and its 0/−1 level 0.92 eV too high (28%). Against 46 measured levels of main-group defects in bulk crystals, placed in the middle of such stacks' channels, HSE06 gave a value for 43, and was 0.13 eV off on average (7% of the gap). That missed our marks, but beat predicting no change between like cases. Against 24 measured levels of transition metals placed likewise, HSE06 was 0.18 eV off on average (13% of the gap). That passed our check. Against 9 measured levels in insulators, which are less surely assigned, HSE06 gave a value for 7, and was 0.54 eV off on average (8% of the insulator's calculated gap), mostly too low. That missed our marks, but beat predicting no change between like cases. Against 36 measured valence offsets at insulators, HSE06 was 0.73 eV off on average (36% of their size), mostly too low. That missed our marks, but beat predicting no change between like cases. HSE06's isotropic hyperfine couplings were a median of 22% from 9 measured ones. That missed our marks, but beat predicting no change between like cases. This stack's HSE06 barrier for holes from Al₀.₂₅Ga₀.₇₅N into amorphous SiO₂, at its (0001) face, is 2.27 eV (70%) under one laboratory's measurement. A 4×4 k-mesh moved r²SCAN's formation energies of seven defects by up to 0.03 eV (about 1%) in a stack on Si that is 12 Å wide, and a Si vacancy's by 0.18 eV (about 5%) in one of 11 Å. The search for forms had one round unless the method says two, and it can miss a lower one, above all in a glass. After one round, a harder search put some charge over 0.1 eV lower in r²SCAN in 18 of 70 random defects, by 0.55 eV on average (19% of those formation energies) and up to 1.3. After two, a third round did so in 8 of 50 others, by 0.47 eV on average (23% of those formation energies) and up to 1.0. A state with fewer than two unpaired electrons had our DFT code's light search for lower electronic states, and its standard one lowered none of 180 such states. In 139 defects, VASP's r²SCAN levels on the same structures differed by 0.02 eV on average (0.8% of the first layer's HSE06 gap).", "notes": ["In HSE06's charge +4 and +3 a neighbouring N has moved into the vacant site and left its own, which makes another defect. So a level between such a charge and another joins two different defects.", "In HSE06's charge −1, −2 and −3 a neighbouring Si has moved into the vacant site and left its own, which makes another defect. So a level between such a charge and another joins two different defects.", "In HSE06 these atoms have left their sites in the clean stack, by up to 3.1 Å: in charge +4 and +3, N6, Ga157, O170 and O246; in charge +2 and +1, N6, O170 and O246; in charge 0, N6 and O170. The energies and levels of such a charge include that rearrangement.", "A cell of twice the area moves HSE06's energy of charge +4 by -0.68 eV, +3 by -0.72 eV, +2 by -0.66 eV, +1 by -0.49 eV, 0 by -0.62 eV, −2 by -0.16 eV and −3 by -0.18 eV, so the values aren't converged to better than that.", "In a cell of twice the area, charge +4 relaxed to other bonds, which is part of its change there.", "At a level outside the gap of Al₀.₂₅Ga₀.₇₅N, one of the two charges would in time give its carrier to those bands. It stays at the defect here, since this thin cell's gap is wider or its own atoms hold it."], "conventions": "Edges, levels and orbitals count from each functional's own valence edge of Al₀.₂₅Ga₀.₇₅N, where that layer comes nearest to the defect. A formation energy has the Fermi level there, and exchanges atoms with α-Ga. A solid element has its r²SCAN structure, a dense k-mesh, and no spin unless it's Cr, Mn, Fe, Co or Ni. A hybrid's energy for a metal is a doubtful zero, as the program often warned there of an unstable state, and its search lowered Co and Ni by 0.1 to 0.3 eV an atom. Atoms keep their numbers in the clean stack. The near atoms' places count from the defect's centre, with z across the layers. Each is at its periodic image nearest that, so a bond may cross the cell's edge. An IAO charge is an atom's charge in our DFT code's intrinsic atomic orbitals. A distortion includes any shift of whole layers against each other, which so small a cell can exaggerate.", "the_site_in_the_clean_stack_in_HSE06": {"atoms": [{"atom": "Ga24", "bonds_angstrom": ["N 1.944", "N 1.977", "N 2.002", "N 2.004"], "bond_angles_degrees": [103.7, 109.3, 109.8, 110.6, 111.0, 112.4], "iao_charge": 0.83}], "distances_between_its_neighbours_angstrom": [3.13, 3.22, 3.23, 3.24, 3.26, 3.33]}, "band_edges_eV": {"HSE06": {"Al₀.₂₅Ga₀.₇₅N": {"valence": 0.0, "conduction": 3.72}, "amorphous SiO₂": {"valence": -0.89, "conduction": 6.59}}, "HISS": {"Al₀.₂₅Ga₀.₇₅N": {"valence": 0.0, "conduction": 4.6}, "amorphous SiO₂": {"valence": -1.09, "conduction": 7.45}}, "TASK": {"Al₀.₂₅Ga₀.₇₅N": {"valence": 0.0, "conduction": 3.68}, "amorphous SiO₂": {"valence": -0.72, "conduction": 7.78}}, "r²SCAN": {"Al₀.₂₅Ga₀.₇₅N": {"valence": 0.0, "conduction": 2.9}, "amorphous SiO₂": {"valence": -0.59, "conduction": 5.77}}, "G₀W₀ from HSE06, in the bulk crystal, on HSE06's scale, with no like correction to the defect's levels": {"known_error": "G₀W₀'s edges aren't shown to be better than the hybrids'. It has no vertex terms or vibrations, its gap of Si is 1.41 eV, or 26% over the 1.12 measured at room temperature, and a start from r²SCAN made seven crystals' gaps 6 to 15% narrower.", "Al₀.₂₅Ga₀.₇₅N": {"valence": -0.83, "conduction": 3.65}}}, "lowest held charges as the Fermi level rises through the gap of Al₀.₂₅Ga₀.₇₅N": {"HSE06": ["+3", "+2", "+1", "−2", "−3"], "HISS": ["+4", "+3", "+2", "+1", "−2", "−3"], "TASK": ["+3", "+2", "−1", "−2", "−3"], "r²SCAN": ["+3", "+2", "−1", "−2", "−3"]}, "charge_transition_levels": [{"charges": "+4/+3", "eV": {"HSE06": -0.02, "HISS": 0.45, "TASK": -0.34}, "against Al₀.₂₅Ga₀.₇₅N": {"under the valence edge": ["HSE06", "TASK"], "in the gap": ["HISS"]}, "in_HSE06": {"both_charges_can_be_the_lowest": true, "mass_weighted_distortion_angstrom_root_u": 6.8, "note": "The two charges differ in their bonds, so the distortion and any relaxation energy include that rebonding, which may have a barrier.", "from the edges of Al₀.₂₅Ga₀.₇₅N, eV": {"over_valence": -0.02, "under_conduction": 3.74}, "from the edges of amorphous SiO₂, eV": {"over_valence": 0.87, "under_conduction": 6.6}, "at the fixed atoms of charge +4": {"vertical_level_eV": 0.74, "relaxation_energy_eV": 0.76}, "eV in a cell of twice the area": -0.06}}, {"charges": "+3/+2", "eV": {"HSE06": 1.03, "HISS": 1.18, "TASK": 0.81, "r²SCAN": 0.52}, "against Al₀.₂₅Ga₀.₇₅N": {"in the gap": ["HSE06", "HISS", "TASK", "r²SCAN"]}, "in_HSE06": {"both_charges_can_be_the_lowest": true, "mass_weighted_distortion_angstrom_root_u": 6.8, "note": "The two charges differ in their bonds, so the distortion and any relaxation energy include that rebonding, which may have a barrier.", "from the edges of Al₀.₂₅Ga₀.₇₅N, eV": {"over_valence": 1.03, "under_conduction": 2.69}, "from the edges of amorphous SiO₂, eV": {"over_valence": 1.92, "under_conduction": 5.55}, "at the fixed atoms of charge +3": {"vertical_level_eV": 2.57, "relaxation_energy_eV": 1.54}, "eV in a cell of twice the area": 1.1}}, {"charges": "+2/+1", "eV": {"HSE06": 1.86, "HISS": 2.19, "TASK": 1.73, "r²SCAN": 1.35}, "against Al₀.₂₅Ga₀.₇₅N": {"in the gap": ["HSE06", "HISS", "TASK", "r²SCAN"]}, "in_HSE06": {"both_charges_can_be_the_lowest": true, "mass_weighted_distortion_angstrom_root_u": 4.5, "from the edges of Al₀.₂₅Ga₀.₇₅N, eV": {"over_valence": 1.86, "under_conduction": 1.86}, "from the edges of amorphous SiO₂, eV": {"over_valence": 2.75, "under_conduction": 4.72}, "at the fixed atoms of charge +2": {"vertical_level_eV": 3.2, "relaxation_energy_eV": 1.34}, "at the fixed atoms of charge +1": {"vertical_level_eV": 0.53, "relaxation_energy_eV": 1.34}, "eV in a cell of twice the area": 2.03}}, {"charges": "+2/−1", "eV": {"HSE06": 1.98, "HISS": 2.32, "TASK": 1.48, "r²SCAN": 1.27}, "against Al₀.₂₅Ga₀.₇₅N": {"in the gap": ["HSE06", "HISS", "TASK", "r²SCAN"]}}, {"charges": "+1/0", "eV": {"HSE06": 2.03, "HISS": 2.51, "TASK": 1.38, "r²SCAN": 1.4}, "against Al₀.₂₅Ga₀.₇₅N": {"in the gap": ["HSE06", "HISS", "TASK", "r²SCAN"]}, "in_HSE06": {"both_charges_can_be_the_lowest": false, "mass_weighted_distortion_angstrom_root_u": 8.5, "note": "The two charges differ in their bonds, so the distortion and any relaxation energy include that rebonding, which may have a barrier.", "from the edges of Al₀.₂₅Ga₀.₇₅N, eV": {"over_valence": 2.03, "under_conduction": 1.69}, "from the edges of amorphous SiO₂, eV": {"over_valence": 2.91, "under_conduction": 4.56}, "at the fixed atoms of charge +1": {"vertical_level_eV": 3.68, "relaxation_energy_eV": 1.65}, "at the fixed atoms of charge 0": {"vertical_level_eV": 1.0, "relaxation_energy_eV": 1.03}, "eV in a cell of twice the area": 1.89}}, {"charges": "+1/−2", "eV": {"HSE06": 2.01, "HISS": 2.37, "TASK": 1.4, "r²SCAN": 1.32}, "against Al₀.₂₅Ga₀.₇₅N": {"in the gap": ["HSE06", "HISS", "TASK", "r²SCAN"]}, "in_HSE06": {"both_charges_can_be_the_lowest": true, "mass_weighted_distortion_angstrom_root_u": 23.6, "note": "The two charges differ in their bonds, so the distortion and any relaxation energy include that rebonding, which may have a barrier.", "from the edges of Al₀.₂₅Ga₀.₇₅N, eV": {"over_valence": 2.01, "under_conduction": 1.71}, "from the edges of amorphous SiO₂, eV": {"over_valence": 2.9, "under_conduction": 4.57}, "eV in a cell of twice the area": 2.12}}, {"charges": "0/−1", "eV": {"HSE06": 2.04, "HISS": 2.26, "TASK": 1.33, "r²SCAN": 1.06}, "against Al₀.₂₅Ga₀.₇₅N": {"in the gap": ["HSE06", "HISS", "TASK", "r²SCAN"]}, "in_HSE06": {"both_charges_can_be_the_lowest": false, "mass_weighted_distortion_angstrom_root_u": 22.6, "note": "The two charges differ in their bonds, so the distortion and any relaxation energy include that rebonding, which may have a barrier.", "from the edges of Al₀.₂₅Ga₀.₇₅N, eV": {"over_valence": 2.04, "under_conduction": 1.67}, "from the edges of amorphous SiO₂, eV": {"over_valence": 2.93, "under_conduction": 4.54}, "at the fixed atoms of charge 0": {"vertical_level_eV": 3.95, "relaxation_energy_eV": 1.9}, "at the fixed atoms of charge −1": {"vertical_level_eV": 0.51, "relaxation_energy_eV": 1.54}, "eV in a cell of twice the area": 2.61}}, {"charges": "−1/−2", "eV": {"HSE06": 1.96, "HISS": 2.33, "TASK": 1.51, "r²SCAN": 1.52}, "against Al₀.₂₅Ga₀.₇₅N": {"in the gap": ["HSE06", "HISS", "TASK", "r²SCAN"]}, "in_HSE06": {"both_charges_can_be_the_lowest": false, "mass_weighted_distortion_angstrom_root_u": 2.5, "from the edges of Al₀.₂₅Ga₀.₇₅N, eV": {"over_valence": 1.96, "under_conduction": 1.75}, "from the edges of amorphous SiO₂, eV": {"over_valence": 2.85, "under_conduction": 4.62}, "at the fixed atoms of charge −1": {"vertical_level_eV": 2.82, "relaxation_energy_eV": 0.86}, "at the fixed atoms of charge −2": {"vertical_level_eV": 1.1, "relaxation_energy_eV": 0.86}, "eV in a cell of twice the area": 1.86}}, {"charges": "−2/−3", "eV": {"HSE06": 2.71, "TASK": 2.18, "r²SCAN": 2.26}, "against Al₀.₂₅Ga₀.₇₅N": {"in the gap": ["HSE06", "HISS", "TASK", "r²SCAN"]}, "in_HSE06": {"both_charges_can_be_the_lowest": true, "note": "The two charges differ in their bonds, so the distortion and any relaxation energy include that rebonding, which may have a barrier.", "from the edges of Al₀.₂₅Ga₀.₇₅N, eV": {"over_valence": 2.71, "under_conduction": 1.01}, "from the edges of amorphous SiO₂, eV": {"over_valence": 3.6, "under_conduction": 3.88}, "at the fixed atoms of charge −2": {"vertical_level_eV": 3.76, "relaxation_energy_eV": 1.04}, "at the fixed atoms of charge −3": {"vertical_level_eV": 1.52, "relaxation_energy_eV": 1.19}, "eV in a cell of twice the area": 2.69}}], "U = E(q+1) + E(q−1) − 2E(q), in eV, by q": {"+3": {"HSE06": 1.05, "HISS": 0.73, "TASK": 1.15}, "+2": {"HSE06": 0.83, "HISS": 1.01, "TASK": 0.91, "r²SCAN": 0.84}, "+1": {"HSE06": 0.17, "HISS": 0.32, "TASK": -0.35, "r²SCAN": 0.04}, "0": {"HSE06": 0.02, "HISS": -0.25, "TASK": -0.05, "r²SCAN": -0.34}, "−1": {"HSE06": -0.08, "HISS": 0.07, "TASK": 0.18, "r²SCAN": 0.46}, "−2": {"HSE06": 0.75, "HISS": 0.77, "TASK": 0.67, "r²SCAN": 0.74}}, "charge_states": [{"charge": "+4", "formation_energy_eV": {"HSE06": 1.09, "HISS": 0.02}, "in_HSE06": {"net_spin_moment_mu_B": 1, "atoms": [{"atom": "N12", "bonds_angstrom": {"N6": 1.098}, "iao_charge": 0.17, "iao_charge_in_the_clean_stack": -0.86}, {"atom": "N11", "bonds_angstrom": {"Si206": 1.753, "Al23": 1.877, "Ga27": 1.907}, "bond_angles_degrees": [107.4, 113.4, 118.0], "iao_charge": -1.04, "iao_charge_in_the_clean_stack": -0.97}, {"atom": "N39", "bonds_angstrom": {"Al51": 1.895, "Al56": 1.905, "Ga57": 1.945}, "bond_angles_degrees": [114.9, 115.1, 118.1], "iao_charge": -0.7, "iao_charge_in_the_clean_stack": -0.95}, {"atom": "N6", "bonds_angstrom": {"N12": 1.098, "Ga19": 2.268}, "bond_angles_degrees": [141.4], "iao_charge": 0.02, "iao_charge_in_the_clean_stack": -0.93}, {"atom": "Ga21", "bonds_angstrom": {"N36": 1.877, "N3": 1.88, "N5": 1.929}, "bond_angles_degrees": [112.0, 115.6, 120.0], "iao_charge": 0.92, "iao_charge_in_the_clean_stack": 0.85}, {"atom": "Al22", "bonds_angstrom": {"N15": 1.847, "N1": 1.876, "N37": 1.878, "O216": 2.025}, "bond_angles_degrees": [75.6, 91.4, 106.0, 108.1, 124.1, 154.3], "iao_charge": 1.18, "iao_charge_in_the_clean_stack": 1.09}, {"atom": "Si179", "bonds_angstrom": {"O164": 1.583, "O249": 1.591, "O246": 1.665, "O216": 1.681}, "bond_angles_degrees": [96.9, 105.2, 105.6, 113.9, 114.2, 119.1], "iao_charge": 1.79, "iao_charge_in_the_clean_stack": 1.71}, {"atom": "Ga17", "bonds_angstrom": {"N32": 1.832, "N4": 1.843, "N1": 1.857}, "bond_angles_degrees": [115.0, 116.9, 117.5], "iao_charge": 0.93, "iao_charge_in_the_clean_stack": 0.88}], "distances_across_the_defect_angstrom": {"N12–N6": 1.1, "N12–N11": 2.53, "N12–N39": 2.87, "N11–N6": 3.07, "N39–N6": 3.27, "N11–N39": 3.73}, "new_bonds_angstrom": {"N6–N12": 1.1, "N6–Ga19": 2.27, "Al22–O216": 2.02, "Ga157–O217": 2.23, "Ga169–O251": 2.24, "O170–Si206": 1.68, "Si179–O246": 1.66}, "broken_bonds_angstrom": {"N6–Ga21": 4.94, "N6–Al22": 3.81, "N6–Si179": 4.27, "N12–Ga17": 3.07, "N12–Ga19": 3.2, "N12–Ga157": 4.16, "Ga169–O170": 2.73, "Si206–O246": 3.11}, "largest_move_of_a_host_atom_angstrom": {"within 5 Å": 3.1, "beyond": 0.73}, "hirshfeld_spins": {"N39": 0.71}, "hyperfine_couplings_MHz": [{"atom": "N39", "isotope": "N-14", "isotropic": 26.0, "principal_values": [-11.7, -11.1, 100.7]}, {"atom": "Al51", "isotope": "Al-27", "isotropic": -31.9, "principal_values": [-33.6, -32.6, -29.6]}, {"atom": "Al56", "isotope": "Al-27", "isotropic": -31.3, "principal_values": [-33.0, -31.8, -29.0]}, {"atom": "N71", "isotope": "N-14", "isotropic": 4.7, "principal_values": [1.5, 1.5, 11.0]}], "localised_orbitals": [{"eV": -1.67, "spin": "up", "filling": 1.0, "share_on_the_near_atoms": 0.38, "largest_shares": {"N11": 0.3}}, {"eV": -1.66, "spin": "down", "filling": 1.0, "share_on_the_near_atoms": 0.37, "largest_shares": {"N11": 0.29}}, {"eV": 0.55, "spin": "down", "filling": 0.0, "share_on_the_near_atoms": 0.79, "largest_shares": {"N39": 0.62}}, {"eV": 1.68, "spin": "up", "filling": 0.0, "share_on_the_near_atoms": 0.85, "largest_shares": {"N12": 0.35, "N6": 0.25, "Ga17": 0.1}}, {"eV": 1.69, "spin": "down", "filling": 0.0, "share_on_the_near_atoms": 0.85, "largest_shares": {"N12": 0.35, "N6": 0.25, "Ga17": 0.1}}], "included_correction_for_periodic_images_eV": 2.02, "near_atoms_angstrom": {"N12": [0.03, 0.6, -0.45], "N6": [0.63, 1.51, -0.48], "N11": [1.55, -1.4, -0.8], "N39": [0.1, -0.02, 2.35], "O246": [-1.48, -1.37, -1.75], "Al23": [1.04, -2.99, 0.06], "O216": [-2.49, 0.92, -1.86], "Al51": [-1.7, -0.49, 2.73], "Ga27": [3.16, -0.79, 0.03], "Al22": [-3.1, 1.01, 0.07], "Ga21": [-2.21, -2.46, 0.21], "Si206": [1.52, -1.51, -2.55], "Al56": [1.46, -1.31, 2.7], "Ga57": [0.58, 1.81, 2.8], "Ga19": [2.61, 2.36, 0.24], "Ga17": [-0.97, 3.39, 0.36], "N37": [-2.9, 0.74, 1.92], "N5": [-0.74, -3.48, -0.5], "N36": [-2.07, -2.23, 2.07], "Si179": [-2.35, -0.44, -2.83], "N1": [-2.58, 2.76, -0.33], "N32": [-0.74, 3.1, 2.16], "O249": [-1.52, 0.03, -4.1], "N15": [-4.74, 0.29, -0.38], "N3": [-3.89, -2.81, -0.57], "O164": [-3.72, -1.21, -3.05], "N4": [-0.32, 4.96, -0.35]}}, "change of HSE06's formation energy in a cell of twice the area, eV": -0.68}, {"charge": "+3", "formation_energy_eV": {"HSE06": 1.07, "HISS": 0.47, "r²SCAN": 2.92}, "in_HSE06": {"net_spin_moment_mu_B": 0, "atoms": [{"atom": "N12", "bonds_angstrom": {"N6": 1.101}, "iao_charge": 0.18, "iao_charge_in_the_clean_stack": -0.86}, {"atom": "N11", "bonds_angstrom": {"Si206": 1.718, "Al23": 1.862, "Ga27": 1.899}, "bond_angles_degrees": [108.9, 112.3, 119.4], "iao_charge": -1.05, "iao_charge_in_the_clean_stack": -0.97}, {"atom": "N39", "bonds_angstrom": {"Al51": 1.82, "Al56": 1.837, "Ga57": 1.878}, "bond_angles_degrees": [111.2, 111.6, 114.9], "iao_charge": -1.05, "iao_charge_in_the_clean_stack": -0.95}, {"atom": "N6", "bonds_angstrom": {"N12": 1.101, "Ga19": 2.237}, "bond_angles_degrees": [139.7], "iao_charge": -0.01, "iao_charge_in_the_clean_stack": -0.93}, {"atom": "Ga21", "bonds_angstrom": {"N36": 1.857, "N3": 1.882, "N5": 1.917}, "bond_angles_degrees": [113.5, 114.7, 121.9], "iao_charge": 0.92, "iao_charge_in_the_clean_stack": 0.85}, {"atom": "Al22", "bonds_angstrom": {"N15": 1.853, "N37": 1.865, "N1": 1.877, "O216": 2.046}, "bond_angles_degrees": [75.6, 91.0, 107.1, 108.6, 121.8, 153.6], "iao_charge": 1.18, "iao_charge_in_the_clean_stack": 1.09}, {"atom": "Si179", "bonds_angstrom": {"O164": 1.584, "O249": 1.596, "O246": 1.648, "O216": 1.687}, "bond_angles_degrees": [98.6, 103.8, 106.3, 112.9, 113.9, 119.5], "iao_charge": 1.79, "iao_charge_in_the_clean_stack": 1.71}, {"atom": "Ga17", "bonds_angstrom": {"N32": 1.825, "N4": 1.849, "N1": 1.866}, "bond_angles_degrees": [115.8, 116.4, 117.0], "iao_charge": 0.93, "iao_charge_in_the_clean_stack": 0.88}], "distances_across_the_defect_angstrom": {"N12–N6": 1.1, "N12–N11": 2.6, "N12–N39": 2.65, "N11–N6": 3.12, "N39–N6": 3.14, "N11–N39": 3.61}, "new_bonds_angstrom": {"N6–N12": 1.1, "N6–Ga19": 2.24, "Al22–O216": 2.05, "Ga169–O251": 2.24, "O170–Si206": 1.7, "Si179–O246": 1.65}, "broken_bonds_angstrom": {"N6–Ga21": 4.97, "N6–Al22": 3.82, "N6–Si179": 4.24, "N12–Ga17": 3.04, "N12–Ga19": 3.16, "N12–Ga157": 3.81, "Ga169–O170": 2.46, "Si206–O246": 2.94}, "largest_move_of_a_host_atom_angstrom": {"within 5 Å": 3.08, "beyond": 0.7}, "localised_orbitals": [{"eV": -0.47, "spin": "both", "filling": 1.0, "share_on_the_near_atoms": 0.39, "largest_shares": {"N39": 0.32, "O247": 0.06}}, {"eV": 2.12, "spin": "both", "filling": 0.0, "share_on_the_near_atoms": 0.83, "largest_shares": {"N12": 0.33, "N6": 0.23, "Ga17": 0.1}}, {"eV": 2.68, "spin": "both", "filling": 0.0, "share_on_the_near_atoms": 0.64, "largest_shares": {"Ga21": 0.19, "N12": 0.13, "Al22": 0.1, "N6": 0.09}}, {"eV": 2.87, "spin": "both", "filling": 0.0, "share_on_the_near_atoms": 0.79, "largest_shares": {"N12": 0.31, "N6": 0.26, "Ga21": 0.05}}], "included_correction_for_periodic_images_eV": 1.12, "near_atoms_angstrom": {"N12": [0.0, 0.58, -0.36], "N6": [0.62, 1.49, -0.47], "N39": [0.06, -0.05, 2.21], "N11": [1.54, -1.48, -0.76], "O246": [-1.38, -1.42, -1.87], "Al23": [1.0, -3.03, 0.13], "O216": [-2.47, 0.86, -1.83], "Al51": [-1.63, -0.49, 2.72], "Ga27": [3.12, -0.82, 0.07], "Al56": [1.35, -1.26, 2.69], "Al22": [-3.12, 0.97, 0.1], "Ga57": [0.52, 1.68, 2.78], "Si206": [1.49, -1.65, -2.46], "Ga21": [-2.24, -2.52, 0.28], "Ga19": [2.55, 2.33, 0.27], "Ga17": [-1.01, 3.34, 0.39], "N37": [-2.94, 0.72, 1.94], "N5": [-0.78, -3.52, -0.46], "Si179": [-2.29, -0.47, -2.86], "N36": [-2.1, -2.27, 2.12], "N1": [-2.62, 2.73, -0.32], "N32": [-0.77, 3.08, 2.18], "O249": [-1.48, 0.11, -4.11], "N15": [-4.77, 0.28, -0.39], "N3": [-3.89, -2.81, -0.56], "N4": [-0.35, 4.92, -0.32], "O164": [-3.64, -1.25, -3.1]}}, "change of HSE06's formation energy in a cell of twice the area, eV": -0.72, "higher_forms_without_the_electronic_search": {"r²SCAN": [{"eV_higher": 0.17, "net_spin_moment_mu_B": 0, "new_bonds_angstrom": {"N6–N12": 1.27, "N6–N39": 1.4, "Al22–O216": 2.03, "Ga169–O251": 2.25, "O170–Si206": 1.72, "Si179–O246": 1.65}, "broken_bonds_angstrom": {"N6–Ga21": 3.74, "N6–Al22": 2.75, "N6–Si179": 4.2, "N12–Ga157": 3.88, "Ga169–O170": 2.39, "Si206–O246": 2.89}}, {"eV_higher": 1.23, "net_spin_moment_mu_B": 0, "new_bonds_angstrom": {"N6–N12": 1.27, "N6–N39": 1.4, "Al22–O216": 2.05, "Ga157–O217": 2.24, "Si179–O246": 1.73}, "broken_bonds_angstrom": {"N6–Ga21": 3.83, "N6–Al22": 2.69, "N6–Si179": 4.16, "N12–Ga157": 4.45}}, {"eV_higher": 2.78, "net_spin_moment_mu_B": 0, "new_bonds_angstrom": {"N11–N12": 1.43, "N12–N39": 1.27, "Ga157–O217": 2.15}, "broken_bonds_angstrom": {"N12–Ga17": 3.67, "N12–Ga19": 2.97, "N12–Ga157": 4.89, "N39–Al51": 2.84}}]}}, {"charge": "+2", "formation_energy_eV": {"HSE06": 2.1, "HISS": 1.65, "r²SCAN": 3.44}, "in_HSE06": {"net_spin_moment_mu_B": 1, "atoms": [{"atom": "N12", "bonds_angstrom": {"N6": 1.161, "Ga19": 2.059, "Ga17": 2.065}, "bond_angles_degrees": [112.8, 120.7, 123.6], "iao_charge": -0.15, "iao_charge_in_the_clean_stack": -0.86}, {"atom": "N11", "bonds_angstrom": {"Si206": 1.71, "Al23": 1.854, "Ga27": 1.889}, "bond_angles_degrees": [109.4, 111.7, 119.7], "iao_charge": -1.07, "iao_charge_in_the_clean_stack": -0.97}, {"atom": "N39", "bonds_angstrom": {"Al51": 1.815, "Al56": 1.833, "Ga57": 1.878}, "bond_angles_degrees": [111.4, 111.7, 114.7], "iao_charge": -1.05, "iao_charge_in_the_clean_stack": -0.95}, {"atom": "N6", "bonds_angstrom": {"N12": 1.161, "Ga157": 2.32}, "bond_angles_degrees": [134.1], "iao_charge": 0.0, "iao_charge_in_the_clean_stack": -0.93}, {"atom": "Ga21", "bonds_angstrom": {"N36": 1.857, "N3": 1.881, "N5": 1.91}, "bond_angles_degrees": [114.0, 114.9, 121.8], "iao_charge": 0.92, "iao_charge_in_the_clean_stack": 0.85}, {"atom": "Al22", "bonds_angstrom": {"N15": 1.854, "N1": 1.866, "N37": 1.868, "O216": 2.052}, "bond_angles_degrees": [76.0, 91.1, 107.0, 108.2, 122.4, 153.6], "iao_charge": 1.19, "iao_charge_in_the_clean_stack": 1.09}, {"atom": "Si179", "bonds_angstrom": {"O164": 1.586, "O249": 1.604, "O246": 1.648, "O216": 1.683}, "bond_angles_degrees": [100.1, 103.8, 106.3, 112.4, 113.7, 119.1], "iao_charge": 1.79, "iao_charge_in_the_clean_stack": 1.71}, {"atom": "Ga157", "bonds_angstrom": {"O158": 1.773, "O160": 1.792, "O159": 1.801, "N6": 2.32}, "bond_angles_degrees": [85.1, 87.2, 98.6, 100.0, 115.8, 145.4], "iao_charge": 1.24, "iao_charge_in_the_clean_stack": 1.11}], "distances_across_the_defect_angstrom": {"N12–N6": 1.16, "N11–N6": 3.13, "N12–N39": 3.33, "N12–N11": 3.56, "N11–N39": 3.62, "N39–N6": 3.88}, "new_bonds_angstrom": {"N6–N12": 1.16, "N6–Ga157": 2.32, "Al22–O216": 2.05, "Ga169–O251": 2.22, "O170–Si206": 1.71, "Si179–O246": 1.65}, "broken_bonds_angstrom": {"N6–Ga21": 4.93, "N6–Al22": 3.8, "N6–Si179": 3.44, "N12–Ga157": 3.24, "Ga169–O170": 2.38, "Si206–O246": 2.9}, "largest_move_of_a_host_atom_angstrom": {"within 5 Å": 2.81, "beyond": 0.67}, "hirshfeld_spins": {"N6": 0.55, "N12": 0.17}, "hyperfine_couplings_MHz": [{"atom": "Ga17", "isotope": "Ga-69", "isotropic": 306.5, "principal_values": [277.3, 278.0, 364.1]}, {"atom": "Ga19", "isotope": "Ga-69", "isotropic": 288.2, "principal_values": [257.8, 258.8, 348.0]}, {"atom": "N6", "isotope": "N-14", "isotropic": 22.8, "principal_values": [-14.6, -9.0, 92.0]}, {"atom": "N12", "isotope": "N-14", "isotropic": -8.5, "principal_values": [-22.0, -14.3, 10.8]}], "localised_orbitals": [{"eV": -0.91, "spin": "up", "filling": 1.0, "share_on_the_near_atoms": 0.51, "largest_shares": {"N11": 0.41}}, {"eV": -0.91, "spin": "down", "filling": 1.0, "share_on_the_near_atoms": 0.52, "largest_shares": {"N11": 0.42}}, {"eV": -0.17, "spin": "up", "filling": 1.0, "share_on_the_near_atoms": 0.55, "largest_shares": {"N6": 0.23, "N12": 0.15, "N39": 0.07, "H156": 0.06}}, {"eV": 2.73, "spin": "down", "filling": 0.0, "share_on_the_near_atoms": 0.81, "largest_shares": {"N6": 0.47, "N12": 0.18, "Ga19": 0.08, "Ga17": 0.07}}, {"eV": 2.83, "spin": "up", "filling": 0.0, "share_on_the_near_atoms": 0.85, "largest_shares": {"N6": 0.4, "N12": 0.35}}, {"eV": 2.99, "spin": "down", "filling": 0.0, "share_on_the_near_atoms": 0.64, "largest_shares": {"Ga21": 0.25, "Al22": 0.16, "N36": 0.07, "O246": 0.06}}], "included_correction_for_periodic_images_eV": 0.53, "near_atoms_angstrom": {"N6": [0.31, 1.3, -1.42], "N12": [0.53, 1.89, -0.45], "N39": [0.05, -0.05, 2.21], "N11": [1.52, -1.52, -0.75], "O246": [-1.34, -1.45, -1.87], "Ga27": [3.08, -0.82, 0.07], "O216": [-2.49, 0.83, -1.82], "Al51": [-1.64, -0.5, 2.72], "Al23": [0.99, -3.05, 0.14], "Al56": [1.33, -1.27, 2.68], "Al22": [-3.14, 0.95, 0.12], "Ga57": [0.5, 1.68, 2.78], "Ga17": [-0.89, 3.16, 0.35], "Ga19": [2.43, 2.27, 0.26], "Si206": [1.49, -1.73, -2.45], "Ga21": [-2.24, -2.56, 0.31], "N37": [-2.96, 0.7, 1.96], "Si179": [-2.26, -0.49, -2.84], "N5": [-0.79, -3.56, -0.43], "O160": [1.15, -0.53, -3.46], "N36": [-2.12, -2.28, 2.14], "N1": [-2.63, 2.7, -0.29], "Ga157": [1.27, 1.26, -3.53], "O159": [2.71, 1.98, -2.73], "O249": [-1.46, 0.12, -4.09], "N15": [-4.79, 0.26, -0.36], "N3": [-3.9, -2.82, -0.55], "O164": [-3.61, -1.28, -3.11], "O158": [0.57, 2.74, -4.21]}}, "change of HSE06's formation energy in a cell of twice the area, eV": -0.66, "higher_forms_without_the_electronic_search": {"HSE06": [{"eV_higher": 0.07, "net_spin_moment_mu_B": 1, "new_bonds_angstrom": {"N6–N12": 1.17, "Al22–O216": 2.08, "Ga169–O251": 2.25, "O170–Si206": 1.7, "Si179–O246": 1.65}, "broken_bonds_angstrom": {"N6–Ga21": 3.91, "N6–Al22": 2.94, "N6–Si179": 3.58, "N12–Ga157": 3.59, "Ga169–O170": 2.43, "Si206–O246": 2.93}}], "r²SCAN": [{"eV_higher": 0.06, "net_spin_moment_mu_B": 1, "new_bonds_angstrom": {"N6–N12": 1.19, "Al22–O216": 2.07, "Ga169–O251": 2.24, "O170–Si206": 1.71, "Si179–O246": 1.65}, "broken_bonds_angstrom": {"N6–Ga21": 3.85, "N6–Al22": 2.87, "N6–Si179": 3.62, "N12–Ga157": 3.61, "Ga169–O170": 2.43, "Si206–O246": 2.92}}, {"eV_higher": 0.28, "net_spin_moment_mu_B": 1, "new_bonds_angstrom": {"N6–N12": 1.16, "N6–Ga17": 2.02, "Al22–O216": 2.06, "Ga169–O251": 2.24, "O170–Si206": 1.7, "Si179–O246": 1.66}, "broken_bonds_angstrom": {"N6–Ga21": 4.55, "N6–Al22": 3.01, "N6–Si179": 3.78, "N12–Ga17": 2.85, "N12–Ga157": 3.03, "Ga169–O170": 2.49, "Si206–O246": 2.96}}, {"eV_higher": 0.41, "net_spin_moment_mu_B": 1, "new_bonds_angstrom": {"N6–N12": 1.12, "N6–Ga19": 2.21, "Al22–O216": 2.17, "Ga169–O251": 2.27, "O170–Si206": 1.73, "Si179–O246": 1.63}, "broken_bonds_angstrom": {"N6–Ga21": 4.69, "N6–Al22": 3.69, "N6–Si179": 4.3, "N12–Ga17": 3.02, "N12–Ga19": 3.1, "N12–Ga157": 3.73, "Si206–O246": 2.73}}, {"eV_higher": 1.44, "net_spin_moment_mu_B": 1, "new_bonds_angstrom": {"N6–N12": 1.35, "N6–N39": 1.52, "Al22–O216": 2.11, "Si179–O246": 1.74}, "broken_bonds_angstrom": {"N6–Ga21": 3.69, "N6–Al22": 2.47, "N6–Si179": 4.02, "N12–Ga157": 4.12}}, {"eV_higher": 1.49, "net_spin_moment_mu_B": 1, "new_bonds_angstrom": {"N6–N12": 1.27, "N6–N39": 1.41, "Al22–O216": 2.12, "Si179–O246": 1.75}, "broken_bonds_angstrom": {"N6–Ga21": 3.53, "N6–Al22": 2.57, "N6–Si179": 4.22, "N12–Ga157": 4.25}}, {"eV_higher": 2.29, "net_spin_moment_mu_B": 1, "new_bonds_angstrom": {"N11–N12": 1.5, "N12–N39": 1.43}, "broken_bonds_angstrom": {"N12–Ga17": 3.6, "N12–Ga19": 3.01, "N12–Ga157": 4.56}}, {"eV_higher": 2.87, "net_spin_moment_mu_B": 1, "new_bonds_angstrom": {"N6–N12": 1.25, "Ga19–O159": 2.04}, "broken_bonds_angstrom": {"N6–Ga21": 3.49, "N12–Ga19": 3.5}}]}}, {"charge": "+1", "formation_energy_eV": {"HSE06": 3.97, "HISS": 3.85, "r²SCAN": 4.79}, "in_HSE06": {"net_spin_moment_mu_B": 0, "atoms": [{"atom": "N12", "bonds_angstrom": {"N6": 1.225, "Ga17": 1.947, "Ga19": 1.974}, "bond_angles_degrees": [109.6, 114.4, 132.5], "iao_charge": -0.25, "iao_charge_in_the_clean_stack": -0.86}, {"atom": "N11", "bonds_angstrom": {"Si206": 1.71, "Al23": 1.845, "Ga27": 1.882}, "bond_angles_degrees": [110.5, 111.7, 119.2], "iao_charge": -1.07, "iao_charge_in_the_clean_stack": -0.97}, {"atom": "N39", "bonds_angstrom": {"Al51": 1.808, "Al56": 1.827, "Ga57": 1.877}, "bond_angles_degrees": [112.1, 112.7, 115.9], "iao_charge": -1.06, "iao_charge_in_the_clean_stack": -0.95}, {"atom": "N6", "bonds_angstrom": {"N12": 1.225, "Ga157": 1.985}, "bond_angles_degrees": [123.1], "iao_charge": -0.27, "iao_charge_in_the_clean_stack": -0.93}, {"atom": "Ga21", "bonds_angstrom": {"N36": 1.861, "N3": 1.881, "N5": 1.906}, "bond_angles_degrees": [113.7, 115.0, 121.3], "iao_charge": 0.92, "iao_charge_in_the_clean_stack": 0.85}, {"atom": "Al22", "bonds_angstrom": {"N15": 1.857, "N1": 1.86, "N37": 1.886, "O216": 2.017}, "bond_angles_degrees": [77.8, 89.6, 105.4, 106.9, 124.5, 156.3], "iao_charge": 1.19, "iao_charge_in_the_clean_stack": 1.09}, {"atom": "Si179", "bonds_angstrom": {"O164": 1.588, "O249": 1.608, "O246": 1.656, "O216": 1.669}, "bond_angles_degrees": [101.3, 104.4, 105.6, 112.2, 113.9, 118.2], "iao_charge": 1.79, "iao_charge_in_the_clean_stack": 1.71}, {"atom": "Ga157", "bonds_angstrom": {"O158": 1.815, "O159": 1.826, "O160": 1.829, "N6": 1.985}, "bond_angles_degrees": [97.0, 100.7, 100.7, 101.9, 112.9, 137.8], "iao_charge": 1.16, "iao_charge_in_the_clean_stack": 1.11}], "distances_across_the_defect_angstrom": {"N12–N6": 1.23, "N12–N39": 3.43, "N11–N6": 3.52, "N11–N39": 3.62, "N12–N11": 3.66, "N39–N6": 4.11}, "new_bonds_angstrom": {"N6–N12": 1.23, "N6–Ga157": 1.99, "Al22–O216": 2.02, "Ga169–O251": 2.18, "O170–Si206": 1.71, "Si179–O246": 1.66}, "broken_bonds_angstrom": {"N6–Ga21": 5.03, "N6–Al22": 3.6, "N6–Si179": 3.35, "N12–Ga157": 2.85, "Ga169–O170": 2.4, "Si206–O246": 2.93}, "largest_move_of_a_host_atom_angstrom": {"within 5 Å": 2.8, "beyond": 0.71}, "localised_orbitals": [{"eV": -0.43, "spin": "both", "filling": 1.0, "share_on_the_near_atoms": 0.42, "largest_shares": {"N11": 0.33}}, {"eV": 0.24, "spin": "both", "filling": 1.0, "share_on_the_near_atoms": 0.71, "largest_shares": {"N39": 0.57}}, {"eV": 1.04, "spin": "both", "filling": 1.0, "share_on_the_near_atoms": 0.77, "largest_shares": {"N6": 0.42, "N12": 0.2}}, {"eV": 3.4, "spin": "both", "filling": 0.0, "share_on_the_near_atoms": 0.58, "largest_shares": {"Ga21": 0.26, "Al22": 0.17, "N36": 0.07, "O246": 0.07}}, {"eV": 3.83, "spin": "both", "filling": 0.0, "share_on_the_near_atoms": 0.86, "largest_shares": {"N6": 0.45, "N12": 0.33}}], "included_correction_for_periodic_images_eV": 0.14, "near_atoms_angstrom": {"N12": [0.49, 1.96, -0.48], "N6": [0.02, 1.54, -1.53], "N39": [0.05, -0.07, 2.25], "N11": [1.53, -1.53, -0.71], "O246": [-1.39, -1.46, -1.84], "Ga27": [3.08, -0.83, 0.08], "Al51": [-1.64, -0.51, 2.72], "Ga17": [-0.83, 3.09, 0.4], "Ga19": [2.34, 2.23, 0.15], "Al23": [1.0, -3.07, 0.16], "Al56": [1.34, -1.28, 2.69], "Al22": [-3.13, 0.94, 0.1], "O216": [-2.59, 0.81, -1.84], "Ga57": [0.51, 1.68, 2.77], "Si206": [1.47, -1.72, -2.41], "Ga21": [-2.23, -2.56, 0.31], "O160": [1.13, -0.5, -3.38], "Ga157": [1.1, 1.32, -3.18], "N37": [-2.96, 0.69, 1.96], "Si179": [-2.3, -0.5, -2.83], "N5": [-0.78, -3.57, -0.41], "N1": [-2.58, 2.68, -0.27], "N36": [-2.12, -2.29, 2.15], "O159": [2.71, 2.0, -2.63], "O249": [-1.48, 0.11, -4.07], "N15": [-4.8, 0.25, -0.34], "N3": [-3.89, -2.84, -0.53], "O164": [-3.62, -1.33, -3.13], "O158": [0.56, 2.76, -4.14]}}, "change of HSE06's formation energy in a cell of twice the area, eV": -0.49, "higher_forms_without_the_electronic_search": {"HSE06": [{"eV_higher": 0.19, "net_spin_moment_mu_B": 2, "new_bonds_angstrom": {"N6–N12": 1.26, "N6–Ga157": 1.99, "Al22–O216": 2.04, "Ga169–O251": 2.21, "O170–Si206": 1.72, "Si179–O246": 1.65}, "broken_bonds_angstrom": {"N6–Ga21": 4.83, "N6–Al22": 3.76, "N6–Si179": 3.37, "N12–Ga157": 2.96, "Ga169–O170": 2.36, "Si206–O246": 2.91}}], "r²SCAN": [{"eV_higher": 0.1, "net_spin_moment_mu_B": 2, "new_bonds_angstrom": {"N6–N12": 1.27, "N6–Ga157": 1.99, "Al22–O216": 2.03, "Ga169–O251": 2.21, "O170–Si206": 1.72, "Si179–O246": 1.65}, "broken_bonds_angstrom": {"N6–Ga21": 4.8, "N6–Al22": 3.74, "N6–Si179": 3.34, "N12–Ga157": 2.96, "Ga169–O170": 2.35, "Si206–O246": 2.9}}, {"eV_higher": 0.19, "net_spin_moment_mu_B": 0, "new_bonds_angstrom": {"N6–N12": 1.13, "Ga21–Al22": 2.64, "O170–Si206": 1.74, "Si179–O246": 1.63}, "broken_bonds_angstrom": {"N6–Ga21": 3.4, "N6–Al22": 3.03, "N6–Si179": 3.72, "N12–Ga157": 3.45, "Si206–O246": 2.66}}, {"eV_higher": 0.41, "net_spin_moment_mu_B": 0, "new_bonds_angstrom": {"N6–N12": 1.12, "Ga21–Al22": 2.64, "Ga169–O251": 2.28, "O170–Si206": 1.75, "Si179–O246": 1.63}, "broken_bonds_angstrom": {"N6–Ga21": 3.56, "N6–Al22": 2.7, "N6–Si179": 3.92, "N12–Ga17": 2.96, "N12–Ga157": 3.17, "Si206–O246": 2.66}}, {"eV_higher": 1.27, "net_spin_moment_mu_B": 0, "new_bonds_angstrom": {"N6–N12": 1.27, "N6–N39": 1.42, "Ga21–Al22": 2.66, "Si179–O246": 1.76}, "broken_bonds_angstrom": {"N6–Ga21": 3.35, "N6–Al22": 2.52, "N6–Si179": 4.31, "N12–Ga157": 4.01}}, {"eV_higher": 1.84, "net_spin_moment_mu_B": 0, "new_bonds_angstrom": {"N6–N12": 1.24, "Ga19–O159": 2.06}, "broken_bonds_angstrom": {"N6–Ga21": 3.48, "N12–Ga19": 3.5}}, {"eV_higher": 2.13, "net_spin_moment_mu_B": 0, "new_bonds_angstrom": {"N11–N12": 1.47, "N12–N39": 1.32, "Ga17–Ga19": 2.69}, "broken_bonds_angstrom": {"N12–Ga17": 3.28, "N12–Ga19": 3.08, "N12–Ga157": 4.64, "N39–Ga57": 2.38}}, {"eV_higher": 2.16, "net_spin_moment_mu_B": 4}, {"eV_higher": 3.65, "net_spin_moment_mu_B": 0}]}}, {"charge": "0", "formation_energy_eV": {"HSE06": 5.99, "HISS": 6.35, "r²SCAN": 6.19}, "in_HSE06": {"net_spin_moment_mu_B": 1, "atoms": [{"atom": "N12", "bonds_angstrom": {"N6": 1.161, "Ga19": 2.064, "Ga17": 2.095}, "bond_angles_degrees": [114.7, 117.2, 125.4], "iao_charge": -0.14, "iao_charge_in_the_clean_stack": -0.86}, {"atom": "N11", "bonds_angstrom": {"Si206": 1.707, "Al23": 1.859, "Ga27": 1.89}, "bond_angles_degrees": [110.2, 110.7, 119.9], "iao_charge": -1.07, "iao_charge_in_the_clean_stack": -0.97}, {"atom": "N39", "bonds_angstrom": {"Al56": 1.823, "Al51": 1.825, "Ga57": 1.864}, "bond_angles_degrees": [113.6, 113.9, 115.9], "iao_charge": -1.05, "iao_charge_in_the_clean_stack": -0.95}, {"atom": "N6", "bonds_angstrom": {"N12": 1.161, "Ga157": 2.241}, "bond_angles_degrees": [132.8], "iao_charge": 0.0, "iao_charge_in_the_clean_stack": -0.93}, {"atom": "Ga21", "bonds_angstrom": {"N36": 2.012, "N3": 2.065, "N5": 2.129, "Al22": 2.603}, "bond_angles_degrees": [95.6, 97.7, 100.8, 101.2, 108.6, 149.4], "iao_charge": 0.49, "iao_charge_in_the_clean_stack": 0.85}, {"atom": "Al22", "bonds_angstrom": {"N37": 1.909, "N15": 1.929, "N1": 1.995, "Ga21": 2.603}, "bond_angles_degrees": [94.6, 96.8, 101.4, 103.6, 106.4, 149.1], "iao_charge": 0.85, "iao_charge_in_the_clean_stack": 1.09}, {"atom": "Si179", "bonds_angstrom": {"O164": 1.592, "O249": 1.614, "O246": 1.634, "O216": 1.64}, "bond_angles_degrees": [103.2, 105.9, 106.4, 109.5, 111.5, 119.9], "iao_charge": 1.8, "iao_charge_in_the_clean_stack": 1.71}, {"atom": "Ga157", "bonds_angstrom": {"O158": 1.782, "O160": 1.791, "O159": 1.803, "N6": 2.241}, "bond_angles_degrees": [87.6, 91.9, 98.7, 100.5, 116.0, 143.5], "iao_charge": 1.21, "iao_charge_in_the_clean_stack": 1.11}], "distances_across_the_defect_angstrom": {"N12–N6": 1.16, "N11–N6": 3.16, "N12–N39": 3.41, "N12–N11": 3.56, "N11–N39": 3.69, "N39–N6": 3.97}, "new_bonds_angstrom": {"N6–N12": 1.16, "N6–Ga157": 2.24, "Ga21–Al22": 2.6, "Ga169–O251": 2.27, "O170–Si206": 1.74, "Si179–O246": 1.63}, "broken_bonds_angstrom": {"N6–Ga21": 4.4, "N6–Al22": 3.7, "N6–Si179": 3.52, "N12–Ga157": 3.15, "Si206–O246": 2.68}, "largest_move_of_a_host_atom_angstrom": {"within 5 Å": 2.79, "beyond": 0.65}, "hirshfeld_spins": {"N6": 0.53, "N12": 0.18}, "hyperfine_couplings_MHz": [{"atom": "Ga19", "isotope": "Ga-69", "isotropic": 280.0, "principal_values": [249.6, 250.5, 340.0]}, {"atom": "Ga17", "isotope": "Ga-69", "isotropic": 249.2, "principal_values": [222.2, 223.2, 302.2]}, {"atom": "N6", "isotope": "N-14", "isotropic": 24.0, "principal_values": [-11.7, -6.8, 90.5]}, {"atom": "N12", "isotope": "N-14", "isotropic": -6.8, "principal_values": [-20.9, -13.9, 14.4]}], "localised_orbitals": [{"eV": 0.64, "spin": "down", "filling": 1.0, "share_on_the_near_atoms": 0.69, "largest_shares": {"N39": 0.53}}, {"eV": 0.64, "spin": "up", "filling": 1.0, "share_on_the_near_atoms": 0.7, "largest_shares": {"N39": 0.51}}, {"eV": 1.4, "spin": "down", "filling": 1.0, "share_on_the_near_atoms": 0.62, "largest_shares": {"Ga21": 0.27, "Al22": 0.2, "N36": 0.08, "N39": 0.07}}, {"eV": 1.4, "spin": "up", "filling": 1.0, "share_on_the_near_atoms": 0.62, "largest_shares": {"Ga21": 0.27, "Al22": 0.2, "N36": 0.08, "N39": 0.07}}, {"eV": 3.44, "spin": "down", "filling": 0.0, "share_on_the_near_atoms": 0.81, "largest_shares": {"N6": 0.45, "N12": 0.19, "Ga19": 0.08}}, {"eV": 3.61, "spin": "up", "filling": 0.0, "share_on_the_near_atoms": 0.86, "largest_shares": {"N6": 0.41, "N12": 0.37}}, {"eV": 3.92, "spin": "down", "filling": 0.0, "share_on_the_near_atoms": 0.86, "largest_shares": {"N6": 0.44, "N12": 0.33}}], "included_correction_for_periodic_images_eV": -0.03, "near_atoms_angstrom": {"N6": [0.28, 1.3, -1.4], "N12": [0.54, 1.89, -0.43], "N11": [1.53, -1.52, -0.73], "N39": [0.03, -0.06, 2.32], "O246": [-1.17, -1.49, -2.18], "Ga21": [-2.2, -1.94, 0.26], "Al22": [-2.95, 0.56, 0.25], "Al23": [0.95, -3.04, 0.17], "Ga27": [3.1, -0.83, 0.08], "Al56": [1.33, -1.28, 2.7], "Al51": [-1.67, -0.54, 2.78], "Ga57": [0.49, 1.68, 2.78], "Ga17": [-0.95, 3.14, 0.35], "Si206": [1.48, -1.77, -2.42], "Ga19": [2.44, 2.27, 0.26], "O216": [-2.5, 0.83, -2.25], "N5": [-0.83, -3.44, -0.37], "N1": [-2.6, 2.45, -0.28], "O160": [1.18, -0.57, -3.44], "N37": [-3.0, 0.71, 2.16], "Si179": [-2.2, -0.57, -3.05], "Ga157": [1.23, 1.22, -3.43], "N36": [-2.12, -2.3, 2.23], "O159": [2.69, 1.97, -2.69], "O249": [-1.37, -0.09, -4.35], "N15": [-4.77, 0.25, -0.31], "N3": [-3.88, -2.86, -0.52], "O158": [0.53, 2.68, -4.17], "O164": [-3.53, -1.43, -3.24]}}, "change of HSE06's formation energy in a cell of twice the area, eV": -0.62, "higher_forms_without_the_electronic_search": {"HSE06": [{"eV_higher": 0.82, "net_spin_moment_mu_B": 3, "new_bonds_angstrom": {"N6–Si206": 1.76, "N12–Si206": 1.76, "Ga169–O251": 1.88, "Si179–O246": 1.63}, "broken_bonds_angstrom": {"N6–Si179": 3.13, "N12–Ga157": 3.16, "Si206–O246": 2.76, "Si206–O251": 4.48}}], "r²SCAN": [{"eV_higher": 0.21, "net_spin_moment_mu_B": 1, "new_bonds_angstrom": {"N6–N12": 1.24, "N6–Ga157": 1.98, "Ga169–O251": 2.22, "O170–Si206": 1.73, "Si179–O246": 1.64}, "broken_bonds_angstrom": {"N6–Ga21": 4.6, "N6–Al22": 3.55, "N6–Si179": 3.37, "N12–Ga157": 2.85, "Si206–O246": 2.8}}, {"eV_higher": 0.26, "net_spin_moment_mu_B": 3, "new_bonds_angstrom": {"N6–Si206": 1.76, "N12–Si206": 1.77, "Ga169–O251": 1.89, "Si179–O246": 1.64}, "broken_bonds_angstrom": {"N6–Si179": 3.13, "N12–Ga157": 3.16, "Si206–O246": 2.77, "Si206–O251": 4.46}}, {"eV_higher": 0.32, "net_spin_moment_mu_B": 3, "new_bonds_angstrom": {"N6–N12": 1.27, "N6–Ga157": 1.99, "Al22–O216": 2.2, "Ga169–O251": 2.24, "O170–Si206": 1.74, "Si179–O246": 1.63}, "broken_bonds_angstrom": {"N6–Ga21": 4.48, "N6–Al22": 3.66, "N6–Si179": 3.39, "N12–Ga157": 2.94, "Si206–O246": 2.76}}, {"eV_higher": 0.5, "net_spin_moment_mu_B": 1, "new_bonds_angstrom": {"N6–N12": 1.16, "N6–Ga19": 2.02, "Ga21–Al22": 2.61, "Ga169–O251": 2.29, "O170–Si206": 1.74, "Si179–O246": 1.63}, "broken_bonds_angstrom": {"N6–Ga21": 4.67, "N6–Al22": 4.12, "N6–Si179": 4.36, "N12–Ga19": 2.81, "N12–Ga157": 3.36, "Si206–O246": 2.68}}, {"eV_higher": 0.69, "net_spin_moment_mu_B": 1, "new_bonds_angstrom": {"N6–N12": 1.24, "N6–Ga17": 1.94, "Ga169–O251": 2.24, "O170–Si206": 1.73, "Si179–O246": 1.64}, "broken_bonds_angstrom": {"N6–Ga21": 4.26, "N6–Al22": 2.93, "N6–Si179": 3.8, "N12–Ga17": 2.79, "Si206–O246": 2.81}}, {"eV_higher": 0.81, "net_spin_moment_mu_B": 3}, {"eV_higher": 0.85, "net_spin_moment_mu_B": 1}, {"eV_higher": 1.62, "net_spin_moment_mu_B": 1, "new_bonds_angstrom": {"N6–N12": 1.35, "N6–N39": 1.56, "Ga21–Al22": 2.61, "Si179–O246": 1.76}, "broken_bonds_angstrom": {"N6–Ga21": 3.25, "N6–Al22": 2.4, "N6–Si179": 4.13, "N12–Ga157": 3.84}}]}}, {"charge": "−1", "formation_energy_eV": {"HSE06": 8.04, "HISS": 8.61, "r²SCAN": 7.24}, "in_HSE06": {"net_spin_moment_mu_B": 2, "atoms": [{"atom": "N12", "bonds_angstrom": {"Si206": 1.806, "Ga19": 1.94, "Ga17": 1.955}, "bond_angles_degrees": [112.1, 123.7, 124.3], "iao_charge": -0.66, "iao_charge_in_the_clean_stack": -0.86}, {"atom": "N11", "bonds_angstrom": {"Si206": 1.702, "Al23": 1.857, "Ga27": 1.894}, "bond_angles_degrees": [113.1, 121.8, 125.0], "iao_charge": -1.04, "iao_charge_in_the_clean_stack": -0.97}, {"atom": "N39", "bonds_angstrom": {"Al51": 1.863, "Al56": 1.874, "Ga57": 1.922}, "bond_angles_degrees": [117.9, 118.0, 119.0], "iao_charge": -0.74, "iao_charge_in_the_clean_stack": -0.95}, {"atom": "N6", "bonds_angstrom": {"Si206": 1.73, "Al22": 1.85, "Ga21": 1.936}, "bond_angles_degrees": [108.0, 121.3, 128.2], "iao_charge": -0.99, "iao_charge_in_the_clean_stack": -0.93}, {"atom": "Si179", "bonds_angstrom": {"O164": 1.601, "O246": 1.628, "O249": 1.629, "O216": 1.659}, "bond_angles_degrees": [102.3, 104.7, 106.8, 107.7, 116.9, 119.1], "iao_charge": 1.79, "iao_charge_in_the_clean_stack": 1.71}, {"atom": "Ga157", "bonds_angstrom": {"O158": 1.767, "O160": 1.767, "O159": 1.784}, "bond_angles_degrees": [107.2, 111.2, 140.6], "iao_charge": 1.26, "iao_charge_in_the_clean_stack": 1.11}, {"atom": "Si206", "bonds_angstrom": {"O160": 1.645, "N11": 1.702, "N6": 1.73, "N12": 1.806}, "bond_angles_degrees": [88.5, 107.3, 112.2, 113.2, 114.6, 118.9], "iao_charge": 1.55, "iao_charge_in_the_clean_stack": 1.72}, {"atom": "O246", "bonds_angstrom": {"Si179": 1.628, "Si209": 1.657}, "bond_angles_degrees": [139.7], "iao_charge": -0.9, "iao_charge_in_the_clean_stack": -0.9}], "distances_across_the_defect_angstrom": {"N39–N6": 2.82, "N11–N6": 2.85, "N12–N6": 2.85, "N12–N11": 2.95, "N11–N39": 3.03, "N12–N39": 3.05}, "new_bonds_angstrom": {"N6–Si206": 1.73, "N12–Si206": 1.81, "Ga169–O251": 1.87, "Si179–O246": 1.63}, "broken_bonds_angstrom": {"N6–Si179": 3.28, "N12–Ga157": 3.1, "Si206–O246": 2.77, "Si206–O251": 4.57}, "largest_move_of_a_host_atom_angstrom": {"within 5 Å": 2.44, "beyond": 0.85}, "hirshfeld_spins": {"N12": 0.67, "N39": 0.64, "N6": 0.14, "O160": 0.14}, "hyperfine_couplings_MHz": [{"atom": "N12", "isotope": "N-14", "isotropic": 14.8, "principal_values": [-4.0, -3.9, 52.3]}, {"atom": "N39", "isotope": "N-14", "isotropic": 16.2, "principal_values": [-1.8, -0.5, 50.7]}, {"atom": "O160", "isotope": "O-17", "isotropic": -5.9, "principal_values": [-32.4, 7.0, 7.5]}, {"atom": "N6", "isotope": "N-14", "isotropic": 6.8, "principal_values": [2.4, 2.6, 15.6]}], "localised_orbitals": [{"eV": 0.18, "spin": "down", "filling": 1.0, "share_on_the_near_atoms": 0.37, "largest_shares": {"N11": 0.13, "N6": 0.08, "N39": 0.04, "O170": 0.04}}, {"eV": 0.42, "spin": "up", "filling": 1.0, "share_on_the_near_atoms": 0.55, "largest_shares": {"N6": 0.32, "N39": 0.11}}, {"eV": 0.52, "spin": "up", "filling": 1.0, "share_on_the_near_atoms": 0.6, "largest_shares": {"N11": 0.4, "N6": 0.08}}, {"eV": 0.88, "spin": "down", "filling": 1.0, "share_on_the_near_atoms": 0.8, "largest_shares": {"N11": 0.33, "N6": 0.29}}, {"eV": 2.51, "spin": "down", "filling": 0.0, "share_on_the_near_atoms": 0.85, "largest_shares": {"N12": 0.4, "N39": 0.16, "O160": 0.09, "N6": 0.09}}, {"eV": 3.1, "spin": "down", "filling": 0.0, "share_on_the_near_atoms": 0.83, "largest_shares": {"N39": 0.43, "N12": 0.23}}], "included_correction_for_periodic_images_eV": 0.13, "near_atoms_angstrom": {"Si206": [0.13, -0.1, -0.53], "N6": [-1.44, -0.46, 0.1], "N12": [0.53, 1.59, -0.05], "N11": [1.29, -1.26, -0.06], "O160": [0.27, 0.35, -2.1], "N39": [0.06, -0.07, 2.45], "Al22": [-2.89, 0.68, 0.25], "Ga21": [-2.09, -2.28, 0.22], "Ga17": [-0.8, 2.99, 0.25], "O246": [-1.13, -1.77, -2.35], "Al23": [0.94, -3.06, 0.2], "Ga27": [3.12, -0.81, 0.16], "Al51": [-1.72, -0.58, 2.68], "Ga19": [2.34, 2.23, 0.24], "Al56": [1.4, -1.37, 2.63], "Ga57": [0.53, 1.76, 2.79], "O216": [-2.49, 0.67, -2.26], "Ga157": [0.97, 1.62, -3.12], "N5": [-0.78, -3.57, -0.43], "Si179": [-2.1, -0.71, -3.1], "Si209": [-0.9, -3.41, -2.22], "O159": [2.6, 2.08, -2.56], "O249": [-1.29, -0.11, -4.38], "O164": [-3.47, -1.51, -3.34], "O158": [0.5, 2.78, -4.37]}}, "change of HSE06's formation energy in a cell of twice the area, eV": -0.06, "higher_forms_without_the_electronic_search": {"r²SCAN": [{"eV_higher": 0.14, "net_spin_moment_mu_B": 2, "new_bonds_angstrom": {"N6–Si206": 1.76, "N12–Si206": 1.71, "Ga169–O251": 1.89, "Si179–O246": 1.63}, "broken_bonds_angstrom": {"N6–Si179": 3.19, "N12–Ga157": 3.04, "Si206–O246": 2.89, "Si206–O251": 4.53}}, {"eV_higher": 0.54, "net_spin_moment_mu_B": 0, "new_bonds_angstrom": {"N6–Si206": 1.77, "N12–Si206": 1.75, "Ga169–O251": 1.88, "Si179–O246": 1.63}, "broken_bonds_angstrom": {"N6–Si179": 3.25, "N12–Ga157": 3.15, "Si206–O246": 2.86, "Si206–O251": 4.6}}, {"eV_higher": 0.7, "net_spin_moment_mu_B": 2}, {"eV_higher": 1.2, "net_spin_moment_mu_B": 2, "new_bonds_angstrom": {"N6–N12": 1.27, "N6–Ga157": 1.99, "Ga21–Al22": 2.6, "Ga169–O251": 2.26, "O170–Si206": 1.75, "Si179–O246": 1.63}, "broken_bonds_angstrom": {"N6–Ga21": 4.25, "N6–Al22": 3.64, "N6–Si179": 3.45, "N12–Ga157": 2.93, "Si206–O246": 2.69}}, {"eV_higher": 1.52, "net_spin_moment_mu_B": 0}]}}, {"charge": "−2", "formation_energy_eV": {"HSE06": 10.0, "HISS": 10.94, "r²SCAN": 8.76}, "in_HSE06": {"net_spin_moment_mu_B": 1, "atoms": [{"atom": "N12", "bonds_angstrom": {"Si206": 1.743, "Ga19": 1.876, "Ga17": 1.883}, "bond_angles_degrees": [112.7, 123.0, 123.2], "iao_charge": -0.98, "iao_charge_in_the_clean_stack": -0.86}, {"atom": "N11", "bonds_angstrom": {"Si206": 1.738, "Al23": 1.855, "Ga27": 1.892}, "bond_angles_degrees": [113.2, 119.6, 126.6], "iao_charge": -1.03, "iao_charge_in_the_clean_stack": -0.97}, {"atom": "N39", "bonds_angstrom": {"Al51": 1.852, "Al56": 1.858, "Ga57": 1.91}, "bond_angles_degrees": [119.0, 119.4, 120.3], "iao_charge": -0.74, "iao_charge_in_the_clean_stack": -0.95}, {"atom": "N6", "bonds_angstrom": {"Si206": 1.761, "Al22": 1.842, "Ga21": 1.918}, "bond_angles_degrees": [108.8, 122.9, 125.2], "iao_charge": -1.02, "iao_charge_in_the_clean_stack": -0.93}, {"atom": "Si179", "bonds_angstrom": {"O164": 1.609, "O246": 1.621, "O249": 1.632, "O216": 1.658}, "bond_angles_degrees": [102.5, 103.0, 106.3, 109.1, 117.6, 119.1], "iao_charge": 1.79, "iao_charge_in_the_clean_stack": 1.71}, {"atom": "Ga157", "bonds_angstrom": {"O160": 1.756, "O158": 1.787, "O159": 1.794}, "bond_angles_degrees": [103.2, 115.2, 141.6], "iao_charge": 1.24, "iao_charge_in_the_clean_stack": 1.11}, {"atom": "Ga137", "bonds_angstrom": {"N124": 1.871, "N132": 1.899, "N121": 1.925}, "bond_angles_degrees": [110.1, 113.9, 122.4], "iao_charge": 0.97, "iao_charge_in_the_clean_stack": 0.98}, {"atom": "O151", "bonds_angstrom": {"Si191": 1.606, "Ga140": 1.876}, "bond_angles_degrees": [133.2], "iao_charge": -0.86, "iao_charge_in_the_clean_stack": -0.82}], "distances_across_the_defect_angstrom": {"N11–N6": 2.83, "N12–N6": 2.84, "N39–N6": 2.84, "N12–N11": 2.92, "N12–N39": 2.96, "N11–N39": 2.99}, "new_bonds_angstrom": {"N6–Si206": 1.76, "N12–Si206": 1.74, "Ga169–O251": 1.88, "Si179–O246": 1.62}, "broken_bonds_angstrom": {"N6–Si179": 3.3, "N12–Ga157": 3.13, "Ga137–O151": 2.58, "Si206–O246": 2.91, "Si206–O251": 4.62}, "largest_move_of_a_host_atom_angstrom": {"within 5 Å": 2.52, "beyond": 0.84}, "hirshfeld_spins": {"N39": 0.64}, "hyperfine_couplings_MHz": [{"atom": "N39", "isotope": "N-14", "isotropic": 29.5, "principal_values": [-6.5, -6.0, 101.1]}, {"atom": "N6", "isotope": "N-14", "isotropic": 8.6, "principal_values": [3.8, 3.9, 17.9]}, {"atom": "N71", "isotope": "N-14", "isotropic": 9.3, "principal_values": [7.0, 7.0, 14.0]}, {"atom": "N66", "isotope": "N-14", "isotropic": 5.1, "principal_values": [3.4, 3.4, 8.6]}], "localised_orbitals": [{"eV": 1.13, "spin": "up", "filling": 1.0, "share_on_the_near_atoms": 0.76, "largest_shares": {"N11": 0.35, "N6": 0.21, "O160": 0.06}}, {"eV": 1.32, "spin": "up", "filling": 1.0, "share_on_the_near_atoms": 0.79, "largest_shares": {"N12": 0.51, "O160": 0.13}}, {"eV": 1.35, "spin": "down", "filling": 1.0, "share_on_the_near_atoms": 0.8, "largest_shares": {"N11": 0.37, "N6": 0.24}}, {"eV": 1.45, "spin": "down", "filling": 1.0, "share_on_the_near_atoms": 0.82, "largest_shares": {"N12": 0.48, "O160": 0.1, "N6": 0.09}}, {"eV": 3.51, "spin": "down", "filling": 0.0, "share_on_the_near_atoms": 0.81, "largest_shares": {"N39": 0.59}}], "included_correction_for_periodic_images_eV": 0.54, "near_atoms_angstrom": {"Si206": [0.13, -0.02, -0.48], "N6": [-1.45, -0.46, 0.14], "N12": [0.52, 1.58, 0.09], "N11": [1.27, -1.24, 0.01], "O160": [0.23, 0.21, -2.12], "N39": [0.07, -0.08, 2.5], "Al22": [-2.9, 0.67, 0.26], "Ga17": [-0.77, 2.95, 0.26], "Ga21": [-2.08, -2.27, 0.2], "Al51": [-1.71, -0.57, 2.61], "Ga19": [2.28, 2.22, 0.25], "Al23": [0.93, -3.05, 0.2], "O246": [-1.18, -1.83, -2.35], "Ga27": [3.1, -0.8, 0.17], "Al56": [1.41, -1.37, 2.59], "Ga57": [0.53, 1.76, 2.68], "O216": [-2.51, 0.66, -2.26], "Ga157": [0.9, 1.57, -3.02], "N5": [-0.78, -3.59, -0.43], "Si179": [-2.1, -0.72, -3.08], "O159": [2.55, 2.07, -2.52], "O249": [-1.31, -0.14, -4.38], "O164": [-3.48, -1.51, -3.34], "O158": [0.5, 2.72, -4.32], "N132": [0.44, 1.7, 9.79], "N121": [-2.58, 2.53, 9.76], "Ga137": [-0.78, 3.12, 10.11], "N124": [-0.45, 4.88, 9.58], "Ga140": [1.3, 5.26, 10.37], "Si191": [-0.15, 5.23, -11.48], "O151": [0.66, 4.33, 11.87]}}, "change of HSE06's formation energy in a cell of twice the area, eV": -0.16, "higher_forms_without_the_electronic_search": {"r²SCAN": [{"eV_higher": 0.64, "net_spin_moment_mu_B": 1}, {"eV_higher": 1.1, "net_spin_moment_mu_B": 1, "new_bonds_angstrom": {"N6–Si206": 1.72, "N39–Al84": 2.23, "Ga169–O251": 1.88, "Si179–O246": 1.73}, "broken_bonds_angstrom": {"N6–Si179": 3.15, "Ga137–O151": 2.62, "Si206–O251": 4.31}}]}}, {"charge": "−3", "formation_energy_eV": {"HSE06": 12.71, "HISS": 14.05, "r²SCAN": 11.03}, "in_HSE06": {"net_spin_moment_mu_B": 0, "atoms": [{"atom": "N12", "bonds_angstrom": {"Si206": 1.746, "Ga19": 1.874, "Ga17": 1.88}, "bond_angles_degrees": [112.6, 123.1, 123.7], "iao_charge": -0.99, "iao_charge_in_the_clean_stack": -0.86}, {"atom": "N11", "bonds_angstrom": {"Si206": 1.732, "Al23": 1.847, "Ga27": 1.884}, "bond_angles_degrees": [112.7, 120.2, 127.0], "iao_charge": -1.05, "iao_charge_in_the_clean_stack": -0.97}, {"atom": "N39", "bonds_angstrom": {"Al51": 1.822, "Al56": 1.83, "Ga57": 1.874, "Al84": 2.033}, "bond_angles_degrees": [93.3, 94.2, 95.2, 119.0, 119.6, 119.7], "iao_charge": -1.07, "iao_charge_in_the_clean_stack": -0.95}, {"atom": "N6", "bonds_angstrom": {"Si206": 1.754, "Al22": 1.831, "Ga21": 1.907}, "bond_angles_degrees": [109.2, 123.0, 125.7], "iao_charge": -1.04, "iao_charge_in_the_clean_stack": -0.93}, {"atom": "Si179", "bonds_angstrom": {"O164": 1.612, "O246": 1.619, "O249": 1.635, "O216": 1.655}, "bond_angles_degrees": [102.3, 102.6, 105.8, 108.6, 117.0, 121.4], "iao_charge": 1.79, "iao_charge_in_the_clean_stack": 1.71}, {"atom": "Ga157", "bonds_angstrom": {"O160": 1.752, "O158": 1.791, "O159": 1.791}, "bond_angles_degrees": [103.0, 117.1, 139.9], "iao_charge": 1.23, "iao_charge_in_the_clean_stack": 1.11}, {"atom": "Ga137", "bonds_angstrom": {"N124": 1.87, "N132": 1.888, "N121": 1.916}, "bond_angles_degrees": [112.1, 115.2, 123.2], "iao_charge": 0.96, "iao_charge_in_the_clean_stack": 0.98}, {"atom": "O151", "bonds_angstrom": {"Si191": 1.595, "Ga140": 1.86}, "bond_angles_degrees": [135.6], "iao_charge": -0.87, "iao_charge_in_the_clean_stack": -0.82}], "distances_across_the_defect_angstrom": {"N11–N6": 2.84, "N12–N6": 2.85, "N12–N11": 2.92, "N39–N6": 3.11, "N12–N39": 3.23, "N11–N39": 3.26}, "new_bonds_angstrom": {"N6–Si206": 1.75, "N12–Si206": 1.75, "N39–Al84": 2.03, "Ga169–O251": 1.88, "Si179–O246": 1.62}, "broken_bonds_angstrom": {"N6–Si179": 3.26, "N12–Ga157": 3.08, "Ga137–O151": 2.71, "Ga150–O243": 2.54, "Si206–O246": 2.91, "Si206–O251": 4.64}, "largest_move_of_a_host_atom_angstrom": {"within 5 Å": 2.52, "beyond": 0.83}, "localised_orbitals": [{"eV": 1.69, "spin": "both", "filling": 1.0, "share_on_the_near_atoms": 0.8, "largest_shares": {"N11": 0.33, "N6": 0.25, "O160": 0.05}}, {"eV": 1.75, "spin": "both", "filling": 1.0, "share_on_the_near_atoms": 0.75, "largest_shares": {"N12": 0.21, "N11": 0.17, "N39": 0.12, "N6": 0.11}}, {"eV": 1.87, "spin": "both", "filling": 1.0, "share_on_the_near_atoms": 0.71, "largest_shares": {"N12": 0.28, "N39": 0.23, "N6": 0.07, "O160": 0.07}}], "included_correction_for_periodic_images_eV": 1.28, "near_atoms_angstrom": {"Si206": [0.11, -0.02, -0.5], "N6": [-1.47, -0.46, 0.1], "N12": [0.51, 1.59, 0.05], "N11": [1.26, -1.23, -0.03], "O160": [0.19, 0.22, -2.15], "N39": [0.07, -0.08, 2.78], "Al22": [-2.9, 0.67, 0.26], "Ga17": [-0.77, 2.95, 0.25], "Ga21": [-2.08, -2.26, 0.2], "Al51": [-1.68, -0.57, 2.61], "Ga19": [2.26, 2.22, 0.24], "Al23": [0.93, -3.04, 0.21], "Ga27": [3.08, -0.79, 0.17], "Ga57": [0.52, 1.74, 2.66], "O246": [-1.18, -1.84, -2.38], "Al56": [1.38, -1.35, 2.64], "O216": [-2.53, 0.68, -2.31], "Ga157": [0.89, 1.58, -3.0], "N5": [-0.78, -3.59, -0.43], "Si179": [-2.1, -0.72, -3.09], "O159": [2.55, 2.07, -2.54], "O249": [-1.32, -0.15, -4.41], "Al84": [0.07, -0.08, 4.81], "O164": [-3.48, -1.52, -3.35], "O158": [0.49, 2.72, -4.32], "N132": [0.45, 1.69, 9.77], "N121": [-2.6, 2.51, 9.75], "Ga137": [-0.8, 3.08, 10.04], "N124": [-0.44, 4.87, 9.59], "Ga140": [1.31, 5.25, 10.37], "Si191": [-0.13, 5.26, -11.46], "O151": [0.7, 4.37, 11.9]}}, "change of HSE06's formation energy in a cell of twice the area, eV": -0.18, "higher_forms_without_the_electronic_search": {"HSE06": [{"eV_higher": 0.09, "net_spin_moment_mu_B": 0, "new_bonds_angstrom": {"N6–Si206": 1.75, "N12–Si206": 1.81, "N39–Al84": 2.07, "Ga169–O251": 1.88, "Si179–O246": 1.62}, "broken_bonds_angstrom": {"N6–Si179": 3.27, "Ga137–O151": 2.69, "Si206–O246": 2.84, "Si206–O251": 4.56}}], "r²SCAN": [{"eV_higher": 0.08, "net_spin_moment_mu_B": 0, "new_bonds_angstrom": {"N6–Si206": 1.75, "N12–Si206": 1.81, "N39–Al84": 2.08, "Ga169–O251": 1.89, "Si179–O246": 1.62}, "broken_bonds_angstrom": {"N6–Si179": 3.26, "Ga137–O151": 2.62, "Ga150–O243": 2.58, "Si206–O246": 2.84, "Si206–O251": 4.56}}, {"eV_higher": 0.81, "net_spin_moment_mu_B": 0, "new_bonds_angstrom": {"N39–Al84": 2.32}}, {"eV_higher": 1.26, "net_spin_moment_mu_B": 0, "new_bonds_angstrom": {"N6–Al51": 2.21, "N6–Si206": 1.73, "N12–Si206": 1.72, "N39–Si206": 1.9, "O160–Si179": 1.77, "Ga169–O251": 1.9, "Si179–O246": 1.65}, "broken_bonds_angstrom": {"N6–Si179": 3.14, "N12–Ga157": 2.99, "Ga137–O151": 2.6, "Ga150–O243": 2.69, "O160–Si206": 2.73, "Si206–O246": 3.39, "Si206–O251": 5.12}}]}}], "charges_tried_and_not_held": {"r²SCAN": {"+4": "a hole lay in the stack's own filled states, wholly or in part"}}, "agreement_of_the_functionals": {"formation_energies_of_one_sign": "8 of 8"}, "run_times": ["r²SCAN relaxation in our DFT code, 19 runs (265 to 266 atoms): 43 to 1,573 s each on 16 vCPUs (AMD EPYC, AMD EPYC 9755, Intel Xeon, Intel Xeon 6975P-C).", "search of the defect's forms with the learned potential PET-MAD, 2 runs (265 atoms): 442 to 484 s each on 16 vCPUs (AMD EPYC).", "r²SCAN single point with a search for lower states in our DFT code (266 atoms): 146 s on 16 vCPUs (AMD EPYC).", "r²SCAN rough single points on the proposed forms in our DFT code, 5 runs (265 atoms): 150 to 199 s each on 16 vCPUs (AMD EPYC 9755, Intel Xeon).", "relaxations with a learned potential, and not DFT, 14 runs (265 atoms): 5 to 13 s each on one shared H100.", "r²SCAN relaxation in our DFT code, 58 runs (265 to 266 atoms): 12 to 53 s each on one H100.", "r²SCAN single point with a search for lower states in our DFT code, 9 runs (265 atoms): 14 to 40 s each on one H100.", "HSE06 relaxation in our DFT code, 22 runs (265 to 531 atoms): 19 to 166 s each on one H100.", "HSE06 single point with a search for lower states in our DFT code (266 atoms): 35 s on one H200.", "HSE06 single point with a search for lower states in our DFT code, 20 runs (265 atoms): 38 to 137 s each on one H100.", "HISS single point with a search for lower states in our DFT code, 9 runs (265 to 266 atoms): 53 to 103 s each on one H100.", "TASK single point with a search for lower states in our DFT code, 8 runs (265 atoms): 12 to 28 s each on one H100.", "TASK single point with a search for lower states in our DFT code (266 atoms): 122 s on 16 vCPUs (AMD EPYC).", "HSE06 relaxation in our DFT code (532 atoms): 41 s on one H200."]}